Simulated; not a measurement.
{"formula": "Mg2CdO3", "space_group": "P-3m1", "property": "refractive index and optical absorption", "method": {"name": "r²SCAN by independent particles, moved to HSE06's gap, without excitons, local fields, phonons or spin–orbit coupling", "program": "dft", "known_error": "In our tests on 54 crystals with direct gaps over 1.2 eV, it missed the refractive index measured below the gap by 3% on average, while Abbe numbers were about a quarter too high, and absorption near the edge was often only half the measured."}, "notes": ["The onsets share the error of HSE06's gap. In our tests on 31 oxides and halides of Zn, Cd, Ga, In, Ge, Sn or Sb, HSE06's gap was nearly always narrower than the measured one, by 0.55 eV on average.", "The remaining notes are on the crystal's structure and ground state.", "The gap in r²SCAN is typically 20 to 30% too narrow, by our tests."], "structure": {"cell": {"a": 3.08, "c": 7.702}, "sites": [["Mg", "2d", "1/3", "2/3", 0.344], ["Cd", "1a", 0, 0, 0], ["O", "1b", 0, 0, 0.5], ["O", "2d", "1/3", "2/3", 0.8055]], "relaxed_in": "r²SCAN", "starting_structure": "a calculated one from the Open Quantum Materials Database"}, "values": {"refractive_index_at_long_wavelengths": 1.89, "electronic_permittivity": 3.58, "refractive_index_at_589_nm": 1.93, "refractive_index_at_589_nm_by_polarisation": {"across c": 1.91, "along c": 1.98}, "birefringence_at_long_wavelengths": 0.065, "birefringence_at_589_nm": 0.075, "abbe_number": 29, "onset_of_direct_absorption_at_1_per_μm_eV": 3.96, "onset_above_band_gap_eV": 0.32, "onset_of_direct_absorption_at_10_per_μm_eV": 4.52, "direct_absorption_at_589_nm_per_μm": 0, "efficiency_of_an_ideal_solar_cell_0.5_μm_thick_by_direct_absorption_percent": 0.1}, "ground_state": {"method": "r²SCAN", "program": "dft", "energy_above_hull_meV_per_atom": 53, "magnetic_order": "none"}, "notes_on_the_results": {"notes": ["Every transition is moved up by 0.93 eV, which makes the least direct gap 3.81 eV, as in HSE06. The band gap in HSE06 is 3.65 eV, and without phonons nothing is absorbed between the two.", "The transition across r²SCAN's least direct gap, at Γ, is forbidden or nearly so: its Kane energy 2|p|²/m is under 0.01 eV. The first transition at that point whose mean Kane energy is 1 eV or more lies 0.20 eV higher.", "Some polarisation reaches 1 per μm at 3.89 eV, and at 4.00 eV all of them do, a spread of 0.11 eV. By axis, it is first reached at 4.00 eV across c and 3.89 eV along c.", "Up to 11 eV, the mean ε₂, smoothed, has peaks of 2.2 at 7.5 eV and 3.1 at 9.9 eV."]}, "run_times": {"this_property": ["HSE06 single point with band energies (6 atoms, 144 k-points, bands at 3 k-points): 7 s on 16 vCPUs (AMD EPYC).", "r²SCAN single point with independent-particle optics, 2 runs (6 atoms, 243 k-points): 4 s (1 k-point for the optics, 10 empty bands) and 31 s (16 empty bands) on 4 vCPUs.", "Together these used 4.2 vCPU-minutes."]}}